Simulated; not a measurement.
{"formula": "Na5TlSn3", "space_group": "P2_1/c", "property": "orbital make-up of the electronic states", "method": {"name": "r²SCAN, with Löwdin's projections of the states", "program": "our DFT code", "known_error": "In our tests on 61 crystals, our DFT code and VASP agreed within 0.05 eV on a centre and 1 point on a share nine times in ten, but another choice of orbitals often changes a share by 10 to 60% of itself, and typically moves a centre by 0.1 eV, or by 0.3 for an early metal's d and 0.7 for a metal's p."}, "notes": ["Our DFT code projects the states on free atoms' orbitals, made orthogonal by Löwdin's method, and our own script averages over energy, so counts and shares are approximate.", "A shell's centre is the mean energy of the middle 80% of its filled states, over all its element's atoms, and its marks are the means around their 10% and 90% points. Its count includes its share of the bonds, so a formally empty shell has one too.", "Energies are from the valence-band top, and states are counted down to −17 eV. A shell may have gaps between its marks, so its centre is a mean and needn't be a level. Weight in a distant band can pull a mark far out, and the centre too.", "The shares of the highest filled and the lowest empty state are means over any states that are degenerate with them. Those within 0.3 eV can differ, since a flatter band nearby can outweigh that state.", "The rest of the states lies in shells that aren't named, such as most elements' outer s, or in no orbital, as between the atoms. Most metals' empty p shells aren't projected on, so their neighbours' counts and shares take in part of that weight.", "These states are calculated without spin–orbit coupling, which would split Sn 5p and Tl 6p."], "caution": "The crystal's structure or ground state is in some doubt; see the notes after the results.", "structure": {"cell": {"a": 7.251, "b": 13.686, "c": 11.357, "beta": 105.07}, "sites": [["Na", "4e", 0.0428, 0.088, 0.3451], ["Na", "4e", 0.0685, 0.1919, 0.0302], ["Na", "4e", 0.3386, 0.5544, 0.6595], ["Na", "4e", 0.38, 0.6096, 0.0259], ["Na", "4e", 0.4369, 0.6852, 0.3723], ["Tl", "4e", 0.223, 0.024, 0.8868], ["Sn", "4e", 0.0572, 0.6685, 0.7836], ["Sn", "4e", 0.2683, 0.0884, 0.6315], ["Sn", "4e", 0.3402, 0.2338, 0.825]], "relaxed_in": "r²SCAN", "starting_structure": "a calculated one from the Materials Project"}, "values": {"filled_shells": {"Tl 6s": {"electrons_per_atom": 1.7, "centre_eV": -5.73, "lower_mark_eV": -8.2, "upper_mark_eV": -2.1}, "Tl 6p": {"electrons_per_atom": 2.2, "centre_eV": -1.55, "lower_mark_eV": -6.3, "upper_mark_eV": -0.3}, "Sn 5s": {"electrons_per_atom": 1.6, "centre_eV": -6.63, "lower_mark_eV": -9.2, "upper_mark_eV": -3.7}, "Sn 5p": {"electrons_per_atom": 3.1, "centre_eV": -1.66, "lower_mark_eV": -5.3, "upper_mark_eV": -0.4}}, "shares_within_0.3_eV_of_the_valence_band_top_percent": {"Sn 5p": 68, "Tl 6p": 22, "Sn 5s": 2, "Tl 6s": 2, "the rest": 6}, "shares_within_0.3_eV_of_the_conduction_band_bottom_percent": {"Sn 5p": 49, "Sn 5s": 10, "Tl 6p": 9, "Tl 6s": 1, "the rest": 31}, "shares_of_the_highest_filled_state_percent": {"Sn 5p": 66, "Tl 6p": 27, "Sn 5s": 2, "Tl 6s": 1, "the rest": 3}, "shares_of_the_lowest_empty_state_percent": {"Sn 5p": 36, "Sn 5s": 21, "Tl 6p": 6, "the rest": 36}}, "ground_state": {"method": "r²SCAN", "program": "our DFT code", "energy_above_hull_meV_per_atom": 0, "magnetic_order": "none"}, "notes_on_the_results": {"notes": ["The remaining notes are on the crystal's structure and ground state.", "The ground state's band edges weren't searched for again with spin–orbit coupling, so its gap with that may be too wide.", "In r²SCAN, a gap as narrow as this crystal's is often half the real one, or less."]}, "run_times": {"this_property": ["Our DFT code, r²SCAN single point with density of states (36 atoms, 36 k-points, 160-point k-mesh for the density of states): 3.1 min on 16 vCPUs (AMD EPYC)."]}}